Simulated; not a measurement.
{"formula": "Gd2Zn(SO4)2(TeO3)2", "space_group": "P-1", "property": "electronic permittivity and Born charges", "method": {"name": "HSE06 perturbation theory, with the ions held, on the structure from r²SCAN, in its magnetic order", "program": "dft", "known_error": "In our tests of HSE06 on 15 magnetic insulators, beside four in which it gave no value or didn't finish, the electronic permittivity was typically 6% from the measured one, and no crystal's mean error was much over 10%, except in two compounds of Eu, whose values were 20 and 51% too high."}, "notes": ["The indices and the reflectance, at normal incidence, hold well below the gap and above the vibrations, and the polarisability is by Clausius and Mossotti's relation. A single permittivity is a mean over directions, and the single index and the reflectance follow from the mean electronic permittivity. The principal indices are listed lowest first, and the birefringence is their spread.", "Tensors have x along a and y in the plane of a and b, and a Born tensor is that of the atom at its site's listed position, with a row for each direction of the field. An element's sites are numbered in the structure's order.", "The structure's stability wasn't tested in HSE06.", "The values leave out spin–orbit coupling.", "The remaining notes are on the crystal's structure and ground state.", "The gap in r²SCAN is typically 20 to 30% too narrow, by our tests.", "With spin–orbit coupling a gap in r²SCAN is usually too narrow, so it needn't be nearer the real one than the gap without.", "r²SCAN can choose the wrong magnetic order, or give one to a crystal that really has none."], "caution": "The crystal's structure or ground state is in some doubt; see the notes after the results.", "structure": {"cell": {"a": 5.286, "b": 7.879, "c": 8.147, "alpha": 64.13, "beta": 73.21, "gamma": 85.59}, "sites": [["Gd", "2i", 0.0813, 0.2516, 0.5167], ["Zn", "1a", 0, 0, 0], ["Te", "2i", 0.4837, 0.7293, 0.1587], ["S", "2i", 0.2363, 0.7526, 0.7522], ["O", "2i", 0.1057, 0.5912, 0.7567], ["O", "2i", 0.1281, 0.7721, 0.9303], ["O", "2i", 0.1798, 0.9218, 0.589], ["O", "2i", 0.2503, 0.924, 0.1638], ["O", "2i", 0.253, 0.5627, 0.3921], ["O", "2i", 0.2801, 0.1923, 0.7512], ["O", "2i", 0.4764, 0.2688, 0.281]], "relaxed_in": "r²SCAN", "starting_structure": "a calculated one from the Materials Project"}, "values": {"electronic_permittivity": 3.19, "refractive_index": 1.79, "principal_refractive_indices": [1.729, 1.797, 1.828], "birefringence": 0.099, "reflectance_below_the_gap": 0.079, "electronic_polarisability_Å3_per_formula_unit": 29.4, "electronic_permittivity_tensor": [[3.34, 0.03, 0.01], [0.03, 3.08, -0.12], [0.01, -0.12, 3.14]], "born_charges_e": [{"site": "Gd", "mean": 4.15, "tensor": [[4.42, -0.09, 0.1], [0.18, 3.93, 0.28], [-0.05, -0.08, 4.09]]}, {"site": "Zn", "mean": 2.46, "tensor": [[2.74, 0.06, -0.21], [-0.28, 2.29, -0.4], [-0.05, 0.21, 2.35]]}, {"site": "Te", "mean": 3.41, "tensor": [[3.97, 0.17, -0.09], [0.19, 3.03, -0.7], [0.1, -0.7, 3.23]]}, {"site": "S", "mean": 3.84, "tensor": [[3.77, 0, 0.36], [-0.32, 3.88, 0.49], [-0.03, 0.6, 3.86]]}, {"site": "O1", "mean": -1.6, "tensor": [[-1.63, -0.36, -0.41], [-0.43, -1.91, -0.07], [-0.35, -0.11, -1.24]]}, {"site": "O2", "mean": -1.74, "tensor": [[-1.28, 0.05, -0.13], [0.15, -1.76, -0.93], [-0.02, -0.96, -2.17]]}, {"site": "O3", "mean": -1.73, "tensor": [[-1.42, 0.14, -0.64], [0.22, -2.07, 0.43], [-0.57, 0.39, -1.72]]}, {"site": "O4", "mean": -1.87, "tensor": [[-2.08, 0.6, 0.36], [0.45, -1.71, 0.23], [-0.08, 0.64, -1.81]]}, {"site": "O5", "mean": -1.97, "tensor": [[-1.66, 0.07, 0.91], [-0.37, -2.02, 0.89], [0.9, 0.48, -2.23]]}, {"site": "O6", "mean": -2.0, "tensor": [[-2.92, -1.05, -0.92], [-0.51, -1.26, -0.1], [-0.46, -0.11, -1.84]]}, {"site": "O7", "mean": -1.72, "tensor": [[-2.55, 0.45, 0.59], [0.59, -1.25, -0.31], [0.57, -0.25, -1.35]]}]}, "ground_state": {"method": "r²SCAN", "program": "dft", "energy_above_hull_meV_per_atom": 0, "magnetic_order": "ferromagnetic", "kind_of_order_is_decided_in_this_method": false}, "notes_on_the_results": {"notes": ["The remaining notes are on the crystal's structure and ground state.", "The magnetic order is undecided, since the lowest states are too close to rank with confidence."]}, "run_times": {"this_property": ["HSE06 single point (21 atoms, 12 k-points, spin-polarised): 34 s on 16 vCPUs (Intel Xeon).", "HSE06 DFPT permittivity and Born charges with their ground state (21 atoms, 12 k-points, further k-points of its own for the field's response, spin-polarised): 7.0 min on 32 vCPUs (Intel Xeon).", "Together these used 3.9 vCPU-hours."]}}